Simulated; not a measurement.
{"formula": "Cs4EuMg3F12", "space_group": "R-3m", "property": "electric field gradients and quadrupole couplings", "method": {"name": "r²SCAN", "program": "dft", "known_error": "In our tests on 74 crystals, none a known magnet or with a U, 83 quadrupole couplings lay typically 10% from the measured ones, but small ones can be far off, and in four salts with nearly degenerate d orbitals Fe's Mössbauer splittings were mostly 1.6 to 3 times too large."}, "notes": ["The gradients are for atoms at rest. Vzz is the tensor's principal value of largest size. A coupling is the size of eQVzz/h, for the isotope's tabulated quadrupole moment Q (Stone, IAEA, INDC(NDS)-0833, 2021). A site's number counts its element's sites in the structure's order.", "Spin–orbit coupling is left out, which can move the gradients at and beside Eu. In our tests it moved some heavy elements' by next to nothing, and Bi's in Bi₂Se₃ by over half.", "We haven't compared a gradient at Eu with measurement, so the known error doesn't cover it.", "The gradients are those of the magnetic state, whose order, uneven filling of the orbitals or slight distortion can give a site a gradient or an asymmetry that the structure's symmetry forbids. Where it makes a site's atoms differ, the largest is given. An NQR line leaves out the hyperfine field of that order, which would split it.", "The remaining notes are on the crystal's structure and ground state.", "r²SCAN can make the volume of a compound of divalent Eu 5% too small.", "r²SCAN puts europium's filled 4f states too high, so the real gap may be much wider than r²SCAN's.", "r²SCAN can choose the wrong magnetic order, or give one to a crystal that really has none."], "caution": "The crystal's structure or ground state is in some doubt; see the notes after the results.", "structure": {"cell": {"a": 6.328, "c": 30.475}, "sites": [["Cs", "6c", 0, 0, 0.1321], ["Cs", "6c", 0, 0, 0.2822], ["Eu", "3a", 0, 0, 0], ["Mg", "3b", 0, 0, 0.5], ["Mg", "6c", 0, 0, 0.4113], ["F", "18h", 0.1371, 0.8629, 0.4575], ["F", "18h", 0.1522, 0.8478, 0.622]], "relaxed_in": "r²SCAN", "starting_structure": "a guess, made by putting other elements into another crystal's structure, and relaxing or resizing it with learned potentials"}, "values": {"sites": {"Cs1": {"Vzz_1e21_V_per_m2": 3.99, "asymmetry": 0.0, "isotope": "133Cs", "quadrupole_coupling_size_MHz": 0.331, "highest_NQR_line_MHz": 0.071}, "Cs2": {"Vzz_1e21_V_per_m2": 0.87, "asymmetry": 0.0, "isotope": "133Cs", "quadrupole_coupling_size_MHz": 0.072, "highest_NQR_line_MHz": 0.015}, "Eu": {"Vzz_1e21_V_per_m2": 2.85, "asymmetry": 0.0, "isotope": "151Eu", "quadrupole_coupling_size_MHz": 62.1, "highest_NQR_line_MHz": 18.6}, "Mg1": {"Vzz_1e21_V_per_m2": -0.96, "asymmetry": 0.0, "Vzz_axis": "along c", "isotope": "25Mg", "quadrupole_coupling_size_MHz": 4.63, "highest_NQR_line_MHz": 1.39}, "Mg2": {"Vzz_1e21_V_per_m2": -0.027, "asymmetry": 0.0, "Vzz_axis": "along c", "isotope": "25Mg", "quadrupole_coupling_size_MHz": 0.131, "highest_NQR_line_MHz": 0.039}, "F1": {"Vzz_1e21_V_per_m2": -2.56, "asymmetry": 0.29}, "F2": {"Vzz_1e21_V_per_m2": 2.67, "asymmetry": 0.02}}}, "ground_state": {"method": "r²SCAN", "program": "dft", "energy_above_hull_meV_per_atom": 0, "magnetic_order": "ferromagnetic", "kind_of_order_is_decided_in_this_method": false}, "notes_on_the_results": {"notes": ["The remaining notes are on the crystal's structure and ground state.", "The magnetic order is undecided, since the lowest states are too close to rank with confidence.", "The gap depends on the order: in r²SCAN and on the same k-points, another state, with opposed spins and no net moment, has a gap that is 0.05 eV wider."]}, "run_times": {"this_property": ["r²SCAN single point with electric field gradients (20 atoms, 196 k-points, spin-polarised): 28 s on 16 vCPUs (AMD EPYC)."]}}